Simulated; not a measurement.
{"formula": "CaPd5Sb3", "space_group": "Cmcm", "property": "Mössbauer parameters", "of": {"nucleus": "121Sb"}, "method": {"name": "r²SCAN", "program": "dft", "known_error": "In our tests its isomer shifts missed 16 measured ones by 0.5 mm/s on average, and its quadrupole couplings missed 83 measured ones of various elements, three of them Sb's, by 10% in the median."}, "notes": ["The parameters are for atoms at rest. Velocities are for the γ ray of 37.13 keV. The coupling is eQVzz, for the ground level's tabulated quadrupole moment Q of −543 mb (Stone, IAEA, INDC(NDS)-0833, 2021). A site's number counts its element's sites in the structure's order.", "The isomer shift is against InSb, from the density at the nucleus by a straight line that is fitted to the measured shifts of 16 sites. In our tests that line put InSb itself at +0.47 mm/s, and not at zero. How well it ranks similar crystals hasn't been tested.", "Spin–orbit coupling is left out, which can move the gradients at and beside Sb. In our tests it moved some heavy elements' by next to nothing, and Bi's in Bi₂Se₃ by over half."], "caution": "Some of these results are doubtful; see the notes after them.", "values": {"sites": {"Sb1": {"isomer_shift_mm_per_s": 0.66, "quadrupole_coupling_mm_per_s": -0.27, "Vzz_1e21_V_per_m2": 0.6, "asymmetry": 0.7, "Vzz_axis": "along a"}, "Sb2": {"isomer_shift_mm_per_s": 1.56, "quadrupole_coupling_mm_per_s": 1.04, "Vzz_1e21_V_per_m2": -2.37, "asymmetry": 0.14, "Vzz_axis": "along c"}}, "mean_isomer_shift_mm_per_s": 1.26}, "structure": {"cell": {"a": 4.091, "b": 14.085, "c": 13.117}, "sites": [["Ca", "4c", 0, 0.1078, 0.25], ["Pd", "4a", 0, 0, 0], ["Pd", "8f", 0, 0.1953, 0.5609], ["Pd", "8f", 0, 0.4489, 0.1447], ["Sb", "4c", 0, 0.8694, 0.25], ["Sb", "8f", 0, 0.3795, 0.5492]], "relaxed_in": "r²SCAN", "starting_structure": "a calculated one from the Alexandria database"}, "ground_state": {"method": "r²SCAN", "program": "dft", "energy_above_hull_meV_per_atom": 58, "magnetic_order": "none"}, "notes_on_the_results": {"notes": ["At Sb1, a coarser mesh of k-points changes the quadrupole coupling by 0.04 mm/s.", "At Sb2, a coarser mesh of k-points changes the quadrupole coupling by 0.06 mm/s.", "By Löwdin's projections, Sb1's valence shell holds 1.63 s and 3.45 p electrons, of which the p orbital along the axis of Vzz holds 1.12 electrons, and the two across it 1.16 each on average; Sb2's valence shell holds 1.57 s and 3.58 p electrons, of which the p orbital along the axis of Vzz holds 1.24 electrons, and the two across it 1.17 each on average. These counts move charge from anions to cations, so they compare only between sites with like neighbours, and to about 0.03 electron. In our tests an imbalance of under 0.2 electron followed the gradient poorly. In a few test crystals an s electron was worth about −19 mm/s of shift, and a p electron +1."]}, "run_times": {"this_property": ["r²SCAN single point with electric field gradients, 2 runs (18 atoms): 27 s (240 k-points) and 59 s (576 k-points) on 16 vCPUs (Intel Xeon).", "r²SCAN single point (18 atoms, 240 k-points): 45 s on 16 vCPUs (Intel Xeon).", "Together these used 35 vCPU-minutes."]}}